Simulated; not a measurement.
{"formula": "CaCu2S2", "space_group": "P-3m1", "property": "point defect", "of": {"defect": "S vacancy"}, "method": {"name": "r²SCAN supercell at one k-point, searched from several starting structures in PBEsol, corrected for its size, and set against HSE06's band edges", "program": "VASP 6.6.1, with our DFT code for the band edges and the permittivity, and pydefect 0.10.1 for the correction", "known_error": "Seven anion vacancies' levels were 0.6 eV from measured ones on average; formation energies were 0.5 eV off for Schottky and Frenkel pairs, nearly all in halides, and a like calculation of neutral oxygen vacancies was 0.8 eV off."}, "notes": ["Charges from +2 to −4 were calculated, in a supercell of 60 atoms whose images lie 10.1 Å apart. There, at one mean-value k-point, away from Γ, VASP relaxed 18 defect structures with PBEsol, and then, with r²SCAN, the best at each charge that the defect held. A relaxation stops, often at its first step in the second functional, once it is predicted to gain under 4 meV more in the first or 8 meV in the second, and that gain is counted. One that runs out of steps may have up to 50 meV left. The size correction (after Kumagai and Oba) uses a static permittivity of 12.3 to 13.0 by axis.", "The remaining notes are on the crystal's structure and ground state.", "r²SCAN puts Cu's and Ag's filled d levels too high, so such a compound's gap is typically 0.6 to 1.1 eV too narrow, and can close."], "caution": "Some of these results are doubtful; see the notes after them.", "values": {"host_band_gap_eV": 2.42, "stable_charges": [2, 0, -1, -2], "transition_levels": [{"charges": "+2/0", "above_valence_band_eV": 0.52, "below_conduction_band_eV": 1.9}, {"charges": "0/-1", "above_valence_band_eV": 2.12, "below_conduction_band_eV": 0.29}, {"charges": "-1/-2", "above_valence_band_eV": 2.36, "below_conduction_band_eV": 0.06}], "formation_energy_with_fermi_level_at_valence_band_top_eV": {"+2": 1.8, "0": 2.84, "-1": 4.97, "-2": 7.33, "-3": 10.33}, "formation_energy_with_fermi_level_in_mid_gap_eV": 2.84, "growth_for_these_energies": {"favours_the_defect": "most", "chemical_potentials_from_elements_at_0_K_eV": {"S": -0.67}, "in_equilibrium_with": ["the phases into which the crystal would decompose, in its place", "elemental Cu", "solid Cu₃S₂ (structure by analogy)"]}, "unpaired_electrons": {"+2": 0, "0": 0, "-1": 1, "-2": 0}, "capture_of_a_carrier": {"charge_before": -1, "captures": "hole", "zero_phonon_line_eV": 2.12, "relaxation_energy_eV": 0.75, "mean_phonon_energy_meV": 14, "huang_rhys_factor": 54.7, "classical_barrier_to_nonradiative_capture_eV": 0.63, "emission_peak_if_radiative_eV": 1.38, "emission_width_at_300_K_eV": 0.47}}, "structure": {"cell": {"a": 3.894, "c": 6.506}, "sites": [["Ca", "1a", 0, 0, 0], ["Cu", "2d", "1/3", "2/3", 0.3744], ["S", "2d", "1/3", "2/3", 0.7412]], "relaxed_in": "r²SCAN", "starting_structure": "a measured one from the Crystallography Open Database"}, "ground_state": {"method": "r²SCAN", "program": "our DFT code", "energy_above_hull_meV_per_atom": 17, "magnetic_order": "none"}, "notes_on_the_results": {"notes": ["Aligned by the mean electrostatic potential, HSE06's valence-band top lies 0.69 eV below r²SCAN's, and its conduction-band bottom 0.10 eV above r²SCAN's, whose gap is 1.63 eV with the supercell's settings. Unless it is said below, a deep level stays put while those edges move, so its depth changes by that edge's shift.", "The level (+2/0) takes more than one electron at once (negative U), and there the charge +1 lies 0.87 eV higher.", "At a charge of +2, its 4 nearest Cu (at first 2.37 Å away) move by 0.3 to 0.6 Å outwards, and its 3 nearest Ca (at first 2.81 Å away) move about 0.1 Å outwards. At a charge of 0, its 4 nearest Cu (at first 2.37 Å away) move by up to 0.2 Å outwards and 0.8 Å inwards, and its 3 nearest Ca (at first 2.81 Å away) move about 0.05 Å outwards. At a charge of −1, with one unpaired electron and 34% of the atoms' spin on one Cu and one Ca, one Cu atom nearby moves 2.0 Å, into the empty site, and then has 3 Cu at 2.37 to 2.41 Å and 3 Ca at 2.82 to 3.14 Å, while one other Cu atom moves 1.2 Å. At a charge of −2, one Cu atom nearby moves 2.2 Å, into the empty site, and then has 3 Cu at 2.40 to 2.43 Å and 3 Ca at 2.75 to 2.84 Å, while one other Cu atom moves 1.1 Å.", "These energies put the crystal 17 meV per atom above its competing phases of other formulas, which is within the functional's error, so it is taken as level with them, which narrows the chemical potentials' range or fixes them.", "At a charge of −1 the defect can capture a hole from the valence-band top, which frees 2.12 eV. The atoms then move, by 13.0 amu^½ Å in mass-weighted distance, and give 0.75 eV to phonons, so the emission peaks at 1.38 eV. Of that relaxation, 0.10 eV is the correction for the cell's size, mostly for the ions' polarisation beyond it. The motion and its forces are only those within the cell. By the forces that set off that motion, the phonons' mean energy is 14 meV, and so the Huang–Rhys factor is 55. That makes the band 0.24 eV wide at half its height in the cold, and 0.47 eV at 300 K. The two states' parabolas cross 0.63 eV up, which is the classical barrier to capture without light. Any error in HSE06's gap passes into these energies. Stiff modes rule the phonons' mean energy, so the Huang–Rhys factor is a lower bound. In our tests in GaN, this method's emission peaks were 0.15 to 0.9 eV too low.", "That near the conduction-band bottom, and at so high a charge, (−1/−2) may not lie in the gap at all, given the error of the correction for the cell's size.", "These numbers aren't settled, and are only for information. With the Fermi level at the valence-band top, the formation energy came out at 3.19 eV at a charge of +1.", "With the Fermi level at the valence-band top, the formation energy is 13.38 eV at a charge of −4. By these runs that charge is never stable, and in a larger cell the defect may not keep it.", "At a charge of −3, where it isn't stable, the last carriers may be the band's own, which only so small a cell holds near the defect. The size correction reaches 1.8 eV, so the energy at a charge of −3 is less sure. The level (+2/0) lies inside r²SCAN's own valence band, and would leave the gap if it moved with that edge to HSE06's. The level (−1/−2) lies inside r²SCAN's own conduction band, and would leave the gap if it moved with that edge to HSE06's. At a charge of −1 and −2 it has in effect become Cu on S's site beside a vacancy of Cu. No barrier to that change was calculated, so a plain vacancy may persist, with other levels. Only the nearest neighbours are listed, so longer bonds may be left out. HSE06 often makes so wide a gap too narrow, by a few tenths of an eV or, in the widest, by over 2 eV, so levels may lie further from one edge or both than is given, and one just inside the true gap may be missed. The edges' error also passes into the formation energies of charged states, and of those with a shallow or localised carrier.", "The remaining notes are on the crystal's structure and ground state.", "Only estimates put some other structures of this formula higher, so one may still be lower. They rest partly on a stored DFT result in our DFT code's r²SCAN+rVV10, shifted by a fit to the scale of our DFT code's r²SCAN, and partly on a structure that a learned potential relaxed, and DFT didn't."]}, "run_times": {"this_property": ["Our DFT code, r²SCAN single point (5 atoms, 144 k-points): 5 s on 4 vCPUs (AMD EPYC).", "Our DFT code, HSE06 single point with band energies (5 atoms, 144 k-points, bands at 2 k-points): 21 s on 16 vCPUs (AMD EPYC).", "Our DFT code, r²SCAN single point with band energies (5 atoms, 243 k-points, bands at 4 k-points): 5 s on 4 vCPUs (AMD EPYC).", "Our DFT code, r²SCAN DFPT Γ-point phonons, permittivity and Born charges with their ground state (5 atoms, 196 k-points, further k-points of its own for the field's response): 46 s on 4 vCPUs (AMD EPYC).", "pydefect, finite-size charge corrections, 23 runs: 2 to 3 s each on 4 vCPUs, summing to 52 s.", "Its runs, timed or not, include those on the perfect crystal, and any on an element, but not those behind its hull of competing phases."]}}